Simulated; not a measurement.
{"material": "amorphous Si₅₄Al₂₅Y₁₁Mg₁₀ oxynitride with 6% N", "family": "silicate, aluminate and oxynitride glasses", "design": {"Al": 25, "Mg": 10, "Sr": 0, "La": 0, "Y": 11, "Sc": 0, "Ta": 0, "Ti": 0, "nitrogen": 6}, "nominal_atomic_percent": {"Si": 20.23, "Al": 9.36, "Y": 4.12, "Mg": 3.75, "O": 58.79, "N": 3.75}, "method": "A learned potential (a NEP fitted to r²SCAN) cooled 16 melts of about 400 atoms from 3820 K at 7 K/ps in LAMMPS. Anions were kept from pairing in the melts, and any percentage of N in the name is of the anions. The densities and neighbours are the potential's, at 300 K, over the 16 that stayed amorphous. The mean coordination counts the anions around a cation, which lie within 2.4 Å of Al, 2.7 Å of Mg, 2.1 Å of Si and 3 Å of Y, or 0.1 Å more for nitrogen. The neighbours are counted in the same way. The rest are means over small cells, which the potential quenched faster. r²SCAN in the DFT code relaxed the atoms without spin, in a cell whose volume the potential had set, and HSE06 was run on the result. A gap lies between a cell's highest filled and lowest empty levels at Γ, so tail and defect states count. The formation energy is from the elements' crystals and O₂ and N₂ molecules, with no correction. The quench is many orders of magnitude faster than any real melt's, and the glass has no hydrogen or pores, so a deposited film may be denser or lighter. This composition may crystallise, unmix or lose nitrogen when it is really melted.", "check_against_measurements": {"summary": "This method's density was compared with 56 measurements on bulk silicate, aluminate and oxynitride glasses, of which 23 were new after the potential's last refit. It was 4% low on average and 11% low at worst, in the only glass with Ta, and a change between two glasses was off by 3.7% (root mean square). Only one glass had Ti, and every one with nitrogen also had Mg, Sr, Sc, Y or La. The number density is the same quantity over the known mean mass, so it has the same errors. No deposited film was compared, and nor was any gap, formation energy or coordination number.", "properties": {"density": {"bar": "met", "least_change_taken_as_resolved": "8%"}, "number density": {"bar": "met", "least_change_taken_as_resolved": "8%"}}}, "density_g_per_cm3": {"mean": 2.844, "standard_error": 0.013}, "atoms_per_nm3": {"mean": 75.4, "standard_error": 0.34}, "mean_coordination": {"mean": 4.421, "standard_error": 0.009}, "formation_energy_ev_per_atom": {"mean": -2.931, "standard_error": 0.005}, "r2scan_gap_ev": {"mean": 4.096, "standard_error": 0.091}, "hse06_gap_ev": {"mean": 5.085, "standard_error": 0.096}, "each_glass_density_g_per_cm3": [2.777, 2.911, 2.856, 2.872, 2.894, 2.877, 2.851, 2.889, 2.787, 2.873, 2.89, 2.736, 2.855, 2.849, 2.811, 2.773], "neighbours": {"Al": {"O": {"number": 3.967, "distance_angstrom": 1.795}, "N": {"number": 0.238, "distance_angstrom": 1.895}}, "Mg": {"O": {"number": 4.688, "distance_angstrom": 2.111}, "N": {"number": 0.171, "distance_angstrom": 2.196}}, "Si": {"O": {"number": 3.612, "distance_angstrom": 1.635}, "N": {"number": 0.394, "distance_angstrom": 1.713}}, "Y": {"O": {"number": 6.208, "distance_angstrom": 2.39}, "N": {"number": 0.341, "distance_angstrom": 2.51}}}, "small_cells": {"asked": 6, "relaxed": 6, "with_hse06": 6, "whose_relaxation_ended_early": 0, "with_crystalline_order": 0}, "run_times": ["a learned potential's quench at 7 K/ps in LAMMPS, 4 melts to a run, 4 runs (398 to 403 atoms): 3,466 to 3,539 s each on 4 vCPUs (AMD EPYC).", "a learned potential's quench of 6 small cells in LAMMPS (80 atoms): 194 s on 4 vCPUs (AMD EPYC).", "r²SCAN relaxation, 6 runs (80 to 83 atoms): 27 to 62 s each on 16 vCPUs (Intel Xeon).", "r²SCAN single point, 6 runs (80 to 83 atoms): 7 to 19 s each on 16 vCPUs (Intel Xeon).", "HSE06 single point, 6 runs (80 to 83 atoms): 14 to 27 s each on 16 vCPUs (Intel Xeon)."]}